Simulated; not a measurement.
{"material": "PbI₂ on ZrS₂", "family": "stacked monolayers of unlike semiconductors", "design": {"first": "ZrS2", "second": "PbI2"}, "what": "The band offsets of one monolayer on another. The barrier for an electron is the second sheet's conduction edge less the first's, and for a hole the first's valence edge less the second's. Where a sheet's two faces are of different elements, the one named last faces the other sheet. A polar sheet's free structure may be given either way up. No sheet's stability was tested. Structures are Cartesian, in Å.", "method": "The programs are VASP 6.6.1 (our patched build r9) and our DFT code, both without spin polarisation. Each free sheet is relaxed in r²SCAN+rVV10 in VASP, within its structure type, after a rough relaxation in PBEsol. Its band edges against the vacuum are from HSE06 in VASP, plus a shift by spin–orbit coupling. Its r²SCAN edges, which are given for comparison, are also VASP's, without the coupling. For ZrS₂, the spin–orbit shift is from r²SCAN in VASP. For PbI₂, the spin–orbit shift is the difference between HSE06's bands with and without the coupling, in our DFT code. That sheet's bands are then interpolated onto a finer k-mesh, with the help of r²SCAN's bands with the coupling, also from our DFT code. A slightly strained common cell gives the spacing, the binding and the dipole that joining makes, which is added to the offsets. The stack is relaxed in r²SCAN+rVV10 in VASP, with no dipole correction, and then in our DFT code, with a dipole correction, to forces of 0.03 eV/Å. Its binding and dipole are from single points in r²SCAN+rVV10 in our DFT code, with a dipole correction and without spin–orbit coupling. The common cell stands for a twisted or incommensurate stack, on which the spacing and binding depend. The sheets' mixing of states and screening of each other are left out, as are excitons, and an alloy is one ordered cell. The check against measurements used only VASP, with spin–orbit shifts from r²SCAN, so the steps in our DFT code are untested against measurement.", "check_against_measurements": {"summary": "No barrier for electrons was scored against a measurement in this family. Five between dichalcogenides of Mo, W or Pt were missed by 0.07 eV on average (Baranowski 2017, Li 2021, Catanzaro 2023, Zhao 2024, Zhang 2025). The one that was found for another sheet, from MoS₂ into BN, is converted from two measurements for holes that disagree (Xing 2020, Huberich 2026), and the calculation is 1.3 eV under their mean. The barrier for holes failed its check, mostly through doubtful measurements that it missed by up to 2.8 eV, as from WSe₂ into SnS₂ (Zribi 2019). It was 0.4 to 0.5 eV too small into BN from three dichalcogenides (Ulstrup 2019, Sushko 2020, Magorrian 2022), and 0.4 too large from MoSe₂ into PbI₂ (Xiao 2020). From WS₂ into GaS it is 0.97 eV, against 0.58 for stoichiometric GaS and 0.92 for a sulphur-poor film (Lu 2021). The least change below is a guess from those misses. No binding energy was checked.", "properties": {"barrier for electrons": {"bar": "unchecked", "least_change_taken_as_resolved": "0.6 eV"}}, "failed": {"barrier for holes": "an error in a change of 1.12 eV, against a bar of 0.35 and 1.07 for predicting no change, mostly through three doubtful measurements among nine"}}, "caution": "Some of these results are doubtful; see the notes after them.", "first": {"name": "ZrS2", "formula": "ZrS2", "structure_type": "octahedra, like CdI₂", "edges_against_the_facing_vacuum_eV": {"r2SCAN": {"valence": -6.782, "conduction": -5.244}, "HSE06": {"valence": -7.099, "conduction": -5.074}, "HSE06_with_spin_orbit_shift": {"valence": -7.056, "conduction": -5.076}}, "edges_in_this_cell's_zone": ["Γ", "M"], "gap_eV": 1.981, "least_direct_gap_eV": 2.562, "vacuum_rise_from_far_to_facing_side_eV": -0.0, "before_relaxing": {"symbols": ["S", "Zr", "S"], "cell": [[3.6751, 0.0, 0.0], [-1.83755, 3.18273, 0.0], [0.0, 0.0, 16.900193]], "positions": [[-0.0, 2.12182, 7.0], [0.0, 0.0, 8.450097], [1.83755, 1.06091, 9.900193]]}, "relaxed": {"symbols": ["S", "Zr", "S"], "cell": [[3.678316, 0.0, 0.0], [-1.839158, 3.185515, 0.0], [0.0, 0.0, 16.88292]], "positions": [[-0.0, 2.123677, 7.0], [-0.0, 0.0, 8.44146], [1.839158, 1.061838, 9.88292]]}}, "second": {"name": "PbI2", "formula": "PbI2", "structure_type": "octahedra, like CdI₂", "edges_against_the_facing_vacuum_eV": {"r2SCAN": {"valence": -6.648, "conduction": -3.652}, "HSE06": {"valence": -6.923, "conduction": -3.611}, "HSE06_with_spin_orbit_shift": {"valence": -6.747, "conduction": -4.297}}, "edges_in_this_cell's_zone": ["0.29 Å⁻¹ from Γ", "Γ"], "gap_eV": 2.45, "least_direct_gap_eV": 2.702, "vacuum_rise_from_far_to_facing_side_eV": 0.0, "before_relaxing": {"symbols": ["I", "Pb", "I"], "cell": [[4.4902, 0.0, 0.0], [-2.2451, 3.888627, 0.0], [0.0, 0.0, 17.543427]], "positions": [[0.0, 2.592418, 7.0], [0.0, 0.0, 8.771713], [2.2451, 1.296209, 10.543427]]}, "relaxed": {"symbols": ["I", "Pb", "I"], "cell": [[4.564774, 0.0, 0.0], [-2.282387, 3.95321, 0.0], [0.0, 0.0, 17.767776]], "positions": [[-0.0, 2.635473, 7.0], [-0.0, 0.0, 8.883888], [2.282387, 1.317737, 10.767776]]}}, "alignment": "type II, with electrons in ZrS₂ and holes in PbI₂, 1.76 eV apart", "barriers_from_first_into_second_eV": {"electron": 0.692, "hole": -0.222}, "stack": {"principal_strains": [[0.0164, 0.0164], [-0.0156, -0.0156]], "spacing_A": 3.484, "rigid_binding_meV_per_A2": 10.61, "rise_of_second_sheet_by_the_dipole_eV": -0.087, "before_relaxing": {"symbols": ["S", "Zr", "S", "S", "Zr", "S", "S", "Zr", "S", "S", "Zr", "S", "S", "Zr", "S", "S", "Zr", "S", "S", "Zr", "S", "S", "Zr", "S", "S", "Zr", "S", "S", "Zr", "S", "S", "Zr", "S", "S", "Zr", "S", "S", "Zr", "S", "I", "Pb", "I", "I", "Pb", "I", "I", "Pb", "I", "I", "Pb", "I", "I", "Pb", "I", "I", "Pb", "I", "I", "Pb", "I", "I", "Pb", "I", "I", "Pb", "I"], "cell": [[13.480069, 0.0, 0.0], [-6.740034, 11.674083, 0.0], [0.0, 0.0, 24.187696]], "positions": [[-1.555392, 9.279399, 7.0], [-3.110785, 10.776076, 8.44146], [-3.629249, 8.680728, 9.88292], [2.073857, 8.381393, 7.0], [0.518465, 9.87807, 8.44146], [0.0, 7.782722, 9.88292], [5.703107, 7.483386, 7.0], [4.147714, 8.980064, 8.44146], [3.62925, 6.884716, 9.88292], [9.332356, 6.58538, 7.0], [7.776963, 8.082057, 8.44146], [7.258499, 5.986709, 9.88292], [-0.518464, 5.687373, 7.0], [-2.073857, 7.184051, 8.44146], [-2.592321, 5.088703, 9.88292], [3.110786, 4.789367, 7.0], [1.555393, 6.286045, 8.44146], [1.036928, 4.190697, 9.88292], [6.740035, 3.891361, 7.0], [5.184642, 5.388038, 8.44146], [4.666178, 3.29269, 9.88292], [10.369285, 2.993354, 7.0], [8.813892, 4.490032, 8.44146], [8.295427, 2.394684, 9.88292], [0.518465, 2.095348, 7.0], [-1.036928, 3.592025, 8.44146], [11.924677, 1.496678, 9.88292], [4.147714, 1.197342, 7.0], [2.592321, 2.694019, 8.44146], [2.073857, 0.598671, 9.88292], [7.776963, 0.299335, 7.0], [6.221571, 1.796013, 8.44146], [-1.036928, 11.374748, 9.88292], [4.666179, 11.075412, 7.0], [9.85082, 0.898006, 8.44146], [2.592321, 10.476741, 9.88292], [-5.184641, 10.177405, 7.0], [0.0, 0.0, 8.44146], [6.221571, 9.578735, 9.88292], [-1.936678, 6.655602, 17.187696], [-4.183356, 7.952722, 15.303808], [9.296713, 5.358481, 13.41992], [2.556678, 6.655602, 17.187696], [0.31, 7.952722, 15.303808], [0.310001, 5.358481, 13.41992], [7.050035, 6.655602, 17.187696], [4.803357, 7.952722, 15.303808], [4.803357, 5.358481, 13.41992], [0.31, 2.764241, 17.187696], [-1.936678, 4.061361, 15.303808], [11.543392, 1.46712, 13.41992], [4.803356, 2.764241, 17.187696], [2.556678, 4.061361, 15.303808], [2.556679, 1.46712, 13.41992], [9.296713, 2.764241, 17.187696], [7.050035, 4.061361, 15.303808], [7.050035, 1.46712, 13.41992], [-4.183356, 10.546963, 17.187696], [0.31, 0.17, 15.303808], [7.050035, 9.249842, 13.41992], [0.31, 10.546963, 17.187696], [4.803356, 0.17, 15.303808], [-1.936678, 9.249842, 13.41992], [4.803357, 10.546963, 17.187696], [9.296713, 0.17, 15.303808], [2.556679, 9.249842, 13.41992]]}, "relaxed": {"symbols": ["S", "Zr", "S", "S", "Zr", "S", "S", "Zr", "S", "S", "Zr", "S", "S", "Zr", "S", "S", "Zr", "S", "S", "Zr", "S", "S", "Zr", "S", "S", "Zr", "S", "S", "Zr", "S", "S", "Zr", "S", "S", "Zr", "S", "S", "Zr", "S", "I", "Pb", "I", "I", "Pb", "I", "I", "Pb", "I", "I", "Pb", "I", "I", "Pb", "I", "I", "Pb", "I", "I", "Pb", "I", "I", "Pb", "I", "I", "Pb", "I"], "cell": [[13.480069, 0.0, 0.0], [-6.740034, 11.674083, 0.0], [0.0, 0.0, 24.197399]], "positions": [[-1.530967, 9.28725, 7.050259], [-3.094869, 10.789562, 8.441493], [-3.627209, 8.702193, 9.867289], [2.070807, 8.394874, 7.038752], [0.534179, 9.898815, 8.468689], [0.021992, 7.802283, 9.89219], [5.717804, 7.481241, 7.031417], [4.161239, 9.001054, 8.416266], [3.645852, 6.923592, 9.86995], [9.360391, 6.601348, 7.045842], [7.792036, 8.097596, 8.436534], [7.279739, 6.01443, 9.875969], [-0.494496, 5.731592, 7.035888], [-2.054335, 7.200927, 8.476054], [-2.554366, 5.087635, 9.858932], [3.136632, 4.819936, 7.045348], [1.575176, 6.30553, 8.46725], [1.050533, 4.186189, 9.841169], [6.753251, 3.912225, 7.057184], [5.202045, 5.406192, 8.474131], [4.671336, 3.29978, 9.874753], [10.374453, 3.033601, 7.004277], [8.833924, 4.509059, 8.457523], [8.337652, 2.405854, 9.853954], [0.552661, 2.130326, 6.978845], [-1.013563, 3.611115, 8.400748], [11.955867, 1.505511, 9.779667], [4.182608, 1.211077, 7.033174], [2.612422, 2.709037, 8.424729], [2.062732, 0.605095, 9.809702], [7.769697, 0.313487, 7.031818], [6.238988, 1.814629, 8.46701], [-1.029132, 11.390538, 9.877988], [4.665137, 11.082868, 6.973346], [9.868323, 0.920602, 8.394318], [2.626907, 10.516717, 9.834919], [-5.145202, 10.171573, 6.997613], [0.01687, 0.016059, 8.357096], [6.230287, 9.622929, 9.804488], [-1.952285, 6.620311, 17.195317], [-4.187109, 7.921911, 15.253226], [9.26394, 5.33424, 13.320127], [2.54877, 6.652784, 17.177702], [0.280693, 7.927945, 15.261605], [0.248201, 5.356735, 13.331523], [7.042362, 6.610383, 17.15794], [4.791763, 7.918627, 15.246771], [4.7803, 5.337257, 13.308533], [0.288365, 2.756341, 17.173062], [-1.977637, 4.042147, 15.263808], [11.496593, 1.430607, 13.371732], [4.763048, 2.75027, 17.155757], [2.525709, 4.060687, 15.244427], [2.536202, 1.476267, 13.345942], [9.251722, 2.722156, 17.164643], [7.018141, 4.027813, 15.225241], [7.01556, 1.415197, 13.319031], [-4.208069, 10.511116, 17.18103], [0.294308, 0.150599, 15.274945], [7.068173, 9.226174, 13.351048], [0.26179, 10.523694, 17.19074], [4.776965, 0.144346, 15.249567], [-1.941234, 9.22921, 13.319701], [4.781167, 10.517209, 17.171062], [9.254723, 0.12228, 15.262397], [2.531531, 9.185941, 13.333827]]}}, "notes_on_the_results": {"warnings": ["One barrier is too near zero for this method to settle the type of alignment."]}, "run_times": ["HSE06 bands of a free sheet in our DFT code, on 12×12 k-points (3 atoms): 80 s on 16 vCPUs (Intel Xeon).", "HSE06 bands of a free sheet with spin–orbit coupling in our DFT code, on 12×12 k-points (3 atoms): 552 s on 16 vCPUs (Intel Xeon).", "r²SCAN bands of a free sheet with spin–orbit coupling in our DFT code, on 24×24 k-points (3 atoms): 36 s on 16 vCPUs (Intel Xeon).", "relaxation in r²SCAN+rVV10, in our DFT code (66 atoms): 52 s on 16 vCPUs (AMD EPYC).", "single point in r²SCAN+rVV10, in our DFT code, 2 runs (39 to 66 atoms): 15 to 27 s each on 16 vCPUs (AMD EPYC, Intel Xeon).", "single point in r²SCAN+rVV10, in our DFT code (27 atoms): 25 s on 8 vCPUs (AMD EPYC)."]}